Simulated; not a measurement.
{"formula": "GeSi", "space_group": "F-43m", "property": "a dopant's or impurity's charge states, levels and formation energy", "of": {"defect": "Y on Si's site"}, "series": ["Guests on Si's site in GeSi (F-43m)", "Y on Si's site in different crystals"], "results": {"r²SCAN": {"method": {"name": "r²SCAN supercell at one k-point, searched from several starting structures in PBEsol, corrected for its size, and set against HSE06's band edges, with the energies of the states that are stable or nearly so from a larger supercell of 128 atoms at four k-points", "program": "VASP 6.6.1 for the supercells and the alignment of the band edges, and our DFT code for the host's permittivities, gap in HSE06 and competing phases, with our own scripts for the search, the relaxations and the size correction", "known_error": "As it's run here, 23 levels of single acceptors were 0.20 eV from measured ones on average, or 48% of their mean depth, and mostly too deep. It gave no value for 1 more, which may be the harder ones. The tests of the method as it's run here weren't blind: the calculation, and our rules for which values count, were refined after results on those cases had been seen, though nothing was fitted to them. With earlier builds and no larger supercell, a blind test missed our pass mark on 15 acceptors, whose depths were 0.20 eV from measured ones on average (75% of the mean depth), and mostly too large. Formation energies were checked only for 8 interstitial 3d metals in Si, and were 0.43 eV (16%) from measured ones on average, and mostly too low.", "formation_energies": "They are VASP's, all lowered by 0.01 eV, which is our DFT code's difference from it on single points at a charge of −1, each with its own elements. That is because VASP's PAW files here are lighter."}, "values": {"host_band_gap_in_HSE06_eV": 1.09, "stable_charges": [1, 0, -1], "transition_levels": [{"charges": "+1/0", "above_valence_band_eV": 0.3, "below_conduction_band_eV": 0.79}, {"charges": "0/-1", "above_valence_band_eV": 0.44, "below_conduction_band_eV": 0.65}], "formation_energy_with_fermi_level_at_valence_band_top_eV": {"+1": 3.59, "0": 3.89, "-1": 4.33}, "formation_energy_with_fermi_level_in_mid_gap_eV": 3.79, "growth_for_these_energies": {"favours_the_defect": "most", "chemical_potentials_from_elements_at_0_K_eV": {"Y": -2.07, "Si": 0.0}, "in_equilibrium_with": ["the phases into which the crystal would decompose, in its place", "elemental Ge", "elemental Si", "solid Y₃Ge₅ from the Materials Project"]}, "unpaired_electrons": {"+1": 0, "0": 1, "-1": 0}, "capture_of_a_carrier": {"check_of_the_relaxation_energy": {"method": "r²SCAN in VASP, on its own structures, corrected for each cell's size", "in_the_first_supercell_at_one_k_point_eV": 0.24, "in_128_atoms_with_four_k_points_eV": 0.22}, "charge_before": 0, "captures": "electron", "zero_phonon_line_eV": 0.65, "relaxation_energy_eV": 0.24, "mean_phonon_energy_meV": 18, "huang_rhys_factor": 13.5, "classical_barrier_to_nonradiative_capture_eV": 0.17, "emission_peak_if_radiative_eV": 0.41, "emission_width_at_300_K_eV": 0.27}}, "bader_charges": {"method": "Bader's partition of r²SCAN's density in our DFT code, on VASP's structures and spins, in units of e. They are usually much smaller than formal charges.", "by_the_cell's_charge": {"+1": {"guest": 1.61, "atom_that_it_replaces": 0.34, "nearest_neighbours": [{"element": "Ge", "count": 4, "mean_charge": -0.6, "in_the_perfect_crystal": -0.34}]}, "0": {"guest": 1.65, "atom_that_it_replaces": 0.34, "nearest_neighbours": [{"element": "Ge", "count": 4, "mean_charge": -0.54, "in_the_perfect_crystal": -0.34}, {"element": "Si", "count": 2, "mean_charge": 0.1, "in_the_perfect_crystal": 0.34}]}, "−1": {"guest": 1.68, "atom_that_it_replaces": 0.34, "nearest_neighbours": [{"element": "Ge", "count": 4, "mean_charge": -0.49, "in_the_perfect_crystal": -0.34}, {"element": "Si", "count": 2, "mean_charge": -0.01, "in_the_perfect_crystal": 0.34}]}}}, "second_code": {"method": "Our DFT code repeated the stable states in r²SCAN as single points on VASP's structures and spins, with its own PAW files and its own energies of the elements. It then searched each for a lower electronic state, with the spin free and the atoms held. The structures, the band edges, any change in a larger supercell and any hydrogen-like estimate are taken from the first calculation, so those aren't checked.", "levels_above_valence_band": {"(+1/0)": {"VASP_eV": 0.3, "dft_eV": 0.3, "difference_as_percent_of_the_gap": 0.0}, "(0/−1)": {"VASP_eV": 0.44, "dft_eV": 0.45, "difference_as_percent_of_the_gap": 0.5}}, "formation_energy_from_the_elements_in_mid_gap": {"VASP_eV": 1.72, "dft_eV": 1.72, "difference_as_percent": -0.3}, "search_by_charge": {"+1": "It found no state more than 0.05 eV lower.", "0": "It found no state more than 0.05 eV lower.", "−1": "It found no state more than 0.05 eV lower."}}, "g0w0": {"method": "Our DFT code ran G₀W₀ from r²SCAN, without spin–orbit coupling, on the host's own cell, with a k-mesh of 4×4×4, and on the defect's closed shells, with the supercell's 54 sites and one k-point. A closed shell's quasiparticle gives the level with the atoms held, and our own code corrects that for the cell's size, taking its charge as a point. VASP's energy of the relaxation that follows is added where an electron leaves, and subtracted where one arrives. A level that takes several electrons at once is the mean of its steps. These levels weren't converged in the cell's size or checked against measurements, and a d or f level can depend strongly on the functional from which G₀W₀ starts.", "host's_gap_eV": 1.18, "levels": {"(+1/0)": {"r²SCAN's_level_as_percent_of_HSE06's_gap": 28, "G₀W₀'s_level_above_its_valence_band_eV": 0.39, "as_percent_of_its_gap": 33, "steps": [{"from_charge": 1, "to_charge": 0, "G₀W₀'s_level_with_the_atoms_held_eV": 0.97, "r²SCAN's_relaxation_energy_eV": 0.2, "change_in_a_larger_supercell_eV": -0.38}]}, "(0/−1)": {"r²SCAN's_level_as_percent_of_HSE06's_gap": 41, "G₀W₀'s_level_above_its_valence_band_eV": 0.46, "as_percent_of_its_gap": 39, "steps": [{"from_charge": -1, "to_charge": 0, "G₀W₀'s_level_with_the_atoms_held_eV": 0.39, "r²SCAN's_relaxation_energy_eV": 0.26, "change_in_a_larger_supercell_eV": -0.19}]}}}}, "HSE06": {"method": {"name": "HSE06 supercell at one k-point, with the atoms relaxed from where r²SCAN left them after a search in PBEsol, and corrected for its size, with r²SCAN's changes of energy in a larger supercell of 128 atoms at four k-points", "program": "Our DFT code, after the semilocal runs in VASP 6.6.1, with our own scripts for the search, the relaxations and the size correction", "known_error": "As it's run here, 22 levels of single acceptors were 0.12 eV from measured ones on average, or 29% of their mean depth. It gave no value for 2 more, which may be the harder ones. The tests of the method as it's run here weren't blind: the calculation, and our rules for which values count, were refined after results on those cases had been seen, though nothing was fitted to them."}, "values": {"host_band_gap_eV": 1.09, "stable_charges": [1, 0, -1], "transition_levels": [{"charges": "+1/0", "above_valence_band_eV": 0.25, "below_conduction_band_eV": 0.84}, {"charges": "0/-1", "above_valence_band_eV": 0.35, "below_conduction_band_eV": 0.75}], "capture_of_a_carrier": {"check_of_the_relaxation_energy": {"method": "r²SCAN in VASP, on its own structures, corrected for each cell's size", "in_the_first_supercell_at_one_k_point_eV": 0.24, "in_128_atoms_with_four_k_points_eV": 0.22}, "charge_before": 0, "captures": "electron", "zero_phonon_line_eV": 0.75, "relaxation_energy_eV": 0.3, "mean_phonon_energy_meV": 18, "huang_rhys_factor": 16.8, "classical_barrier_to_nonradiative_capture_eV": 0.16, "emission_peak_if_radiative_eV": 0.45, "emission_width_at_300_K_eV": 0.3}}}, "DD-RSH-CAM": {"method": {"name": "DD-RSH-CAM supercell at one k-point, with the atoms relaxed from where r²SCAN left them after a search in PBEsol, and corrected for its size, with r²SCAN's changes of energy in a larger supercell of 128 atoms at four k-points", "program": "Our DFT code, after the semilocal runs in VASP 6.6.1, with our own scripts for the search, the relaxations and the size correction", "known_error": "As it's run here, 20 levels of single acceptors were 0.53 eV from measured ones on average, or 122% of their mean depth, and mostly too deep. We count that as a miss. It gave no value for 4 more, which may be the harder ones. The tests of the method as it's run here weren't blind: the calculation, and our rules for which values count, were refined after results on those cases had been seen, though nothing was fitted to them."}, "values": {"host_band_gap_eV": 1.01, "stable_charges": [1, 0, -1], "transition_levels": [{"charges": "+1/0", "above_valence_band_eV": 0.23, "below_conduction_band_eV": 0.78}, {"charges": "0/-1", "above_valence_band_eV": 0.31, "below_conduction_band_eV": 0.69}], "capture_of_a_carrier": {"check_of_the_relaxation_energy": {"method": "r²SCAN in VASP, on its own structures, corrected for each cell's size", "in_the_first_supercell_at_one_k_point_eV": 0.24, "in_128_atoms_with_four_k_points_eV": 0.22}, "charge_before": 0, "captures": "electron", "zero_phonon_line_eV": 0.69, "relaxation_energy_eV": 0.3, "mean_phonon_energy_meV": 17, "huang_rhys_factor": 17.6, "classical_barrier_to_nonradiative_capture_eV": 0.13, "emission_peak_if_radiative_eV": 0.39, "emission_width_at_300_K_eV": 0.3}}}}, "formation_energy_from_the_elements_in_mid_gap": {"about": "The guest comes from its element at 0 K, and any atom that it replaces returns to its own, so no compound limits their chemical potentials. The Fermi level is in the middle of HSE06's gap, and each method has its own lowest charge there. The elements have r²SCAN's structures and magnetic orders in each method, but for weak moments and moves worth under 0.05 eV, and any change that r²SCAN found in a larger supercell is added in each. Unless it's noted otherwise, the r²SCAN and rev-vdW-DF2 values are VASP's, shifted by our DFT code's difference from it on single points in r²SCAN. The HSE06 value comes from the same code and supercells as its levels, with no dispersion forces. The rev-vdW-DF2 value comes from single points in VASP on r²SCAN's structures and spins, at each charge within 0.5 eV of the lowest in r²SCAN. HSE06's and rev-vdW-DF2's formation energies haven't been checked against measurements. HSE06's value rests on elemental Y, and a hybrid is poorly suited to a metal with partly filled d bands.", "r²SCAN": {"program": "VASP, shifted towards our DFT code", "charge": -1, "energy_eV": 1.72}, "HSE06": {"program": "our DFT code", "charge": -1, "energy_eV": 1.77, "by_charge_with_fermi_level_at_valence_band_top_eV": {"+1": 1.71, "0": 1.97, "−1": 2.31}}, "rev-vdW-DF2": {"program": "VASP, shifted towards our DFT code", "charge": -1, "energy_eV": 1.35}, "agreement": {"on_the_sign": "they agree", "spread_eV": 0.42, "spread_as_percent_of_the_mean_size": 26}}, "explaining_quantities": {"about": "These are for the first supercell, and the charges that came out stable, except those whose energy is only an estimate. Each functional relaxes from the last one's structure, and stops once it's predicted to gain under 8 meV more (16 in r²SCAN, after its first step), so distances may be a few hundredths of an Å off its own minimum, or still the last one's. One k-point can split bonds that should be equal, by as much as 6% for a soft centre in a narrow gap, and so a splitting of that size doesn't show a real distortion. A guest's move off its site may be false too. Orbitals are Kohn–Sham ones at the supercell's one k-point, which misses the band edges, and count from that functional's own valence-band top with no correction for the cell's charge, so they aren't transition levels. The nearest atoms needn't all be bonded.", "host_band_edges_on_r²SCAN's_structure_with_the_mean_potentials_aligned": {"r²SCAN": {"valence_band_top_eV": 0.0, "conduction_band_bottom_eV": 0.78}, "HSE06": {"valence_band_top_eV": -0.21, "conduction_band_bottom_eV": 0.89}}, "host_static_permittivity_in_r²SCAN_principal_values": [13.0, 13.0, 13.0], "r²SCAN": {"moments_and_shares": "within VASP's atomic spheres", "nearest_atoms_of_the_replaced_atom_Å": {"Ge": [2.4, 2.4, 2.41, 2.4]}, "by_charge": {"+1": {"nearest_atoms_Å": {"Ge": [2.69, 2.69, 2.87, 2.87], "Si": [3.35, 3.35, 3.35, 3.36]}, "largest_move_of_a_host_atom_Å": 0.72, "the_cell's_moment_μB": 0, "highest_filled_orbital": {"eV": -0.37, "percent_on_the_guest": 2}, "lowest_empty_orbital": {"eV": 0.8, "percent_on_the_guest": 18}}, "0": {"nearest_atoms_Å": {"Ge": [2.7, 2.8, 2.84, 2.85], "Si": [3.22, 3.22]}, "guest_off_its_site_Å": 1.03, "largest_move_of_a_host_atom_Å": 1.22, "the_cell's_moment_μB": 1, "moment_on_the_guest_μB": 0.08, "highest_filled_orbital": {"eV": 0.21, "percent_on_the_guest": 14}, "lowest_empty_orbital": {"eV": 0.58, "percent_on_the_guest": 14}}, "-1": {"nearest_atoms_Å": {"Ge": [2.73, 2.83, 2.84, 2.89], "Si": [3.12, 3.16, 3.35]}, "guest_off_its_site_Å": 1.06, "largest_move_of_a_host_atom_Å": 1.51, "the_cell's_moment_μB": 0, "highest_filled_orbital": {"eV": 0.06, "percent_on_the_guest": 10}, "lowest_empty_orbital": {"eV": 1.11, "percent_on_the_guest": 28}}}}, "HSE06": {"moments_and_shares": "Hirshfeld's and Voronoi's, in our DFT code", "nearest_atoms_of_the_replaced_atom_Å": {"Ge": [2.4, 2.4, 2.41, 2.4]}, "by_charge": {"+1": {"nearest_atoms_Å": {"Ge": [2.7, 2.71, 2.88, 2.88], "Si": [3.34, 3.35, 3.35, 3.35]}, "largest_move_of_a_host_atom_Å": 0.73, "the_cell's_moment_μB": 0, "highest_filled_orbital": {"eV": -0.43, "percent_on_the_guest": 12}, "lowest_empty_orbital": {"eV": 1.13, "percent_on_the_guest": 7}}, "0": {"nearest_atoms_Å": {"Ge": [2.7, 2.78, 2.85, 2.86], "Si": [3.21, 3.22]}, "guest_off_its_site_Å": 1.04, "largest_move_of_a_host_atom_Å": 1.21, "the_cell's_moment_μB": 1, "moment_on_the_guest_μB": 0.07, "highest_filled_orbital": {"eV": 0.24, "percent_on_the_guest": 6}, "lowest_empty_orbital": {"eV": 0.87, "percent_on_the_guest": 6}}, "-1": {"nearest_atoms_Å": {"Ge": [2.75, 2.83, 2.85, 2.87], "Si": [3.12, 3.15, 3.33]}, "guest_off_its_site_Å": 1.08, "largest_move_of_a_host_atom_Å": 1.5, "the_cell's_moment_μB": 0, "highest_filled_orbital": {"eV": 0.06, "percent_on_the_guest": 5}, "lowest_empty_orbital": {"eV": 1.46, "percent_on_the_guest": 16}}}}, "DD-RSH-CAM": {"moments_and_shares": "Hirshfeld's and Voronoi's, in our DFT code", "nearest_atoms_of_the_replaced_atom_Å": {"Ge": [2.4, 2.4, 2.41, 2.4]}, "by_charge": {"+1": {"nearest_atoms_Å": {"Ge": [2.71, 2.71, 2.88, 2.89], "Si": [3.32, 3.33, 3.33, 3.33]}, "largest_move_of_a_host_atom_Å": 0.75, "the_cell's_moment_μB": 0, "highest_filled_orbital": {"eV": -0.41, "percent_on_the_guest": 1}, "lowest_empty_orbital": {"eV": 1.13, "percent_on_the_guest": 6}}, "0": {"nearest_atoms_Å": {"Ge": [2.71, 2.78, 2.86, 2.87], "Si": [3.19, 3.19]}, "guest_off_its_site_Å": 1.08, "largest_move_of_a_host_atom_Å": 1.22, "the_cell's_moment_μB": 1, "moment_on_the_guest_μB": 0.07, "highest_filled_orbital": {"eV": 0.24, "percent_on_the_guest": 6}, "lowest_empty_orbital": {"eV": 0.85, "percent_on_the_guest": 6}}, "-1": {"nearest_atoms_Å": {"Ge": [2.75, 2.83, 2.86, 2.86], "Si": [3.09, 3.12, 3.32]}, "guest_off_its_site_Å": 1.1, "largest_move_of_a_host_atom_Å": 1.52, "the_cell's_moment_μB": 0, "highest_filled_orbital": {"eV": 0.03, "percent_on_the_guest": 5}, "lowest_empty_orbital": {"eV": 1.36, "percent_on_the_guest": 16}}}}}, "structure": {"host": {"relaxed_in": "r²SCAN", "relaxed_by": "our DFT code", "cell": {"a": 5.547}, "sites": [["Ge", "4a", 0, 0, 0], ["Si", "4c", 0.25, 0.25, 0.25]], "starting_structure": "a calculated one from the Materials Project"}, "defect_in_r²SCAN": {"supercell_vectors_Å": [[-8.32, 0.0, 8.32], [0.0, 8.32, 8.32], [-8.32, 8.32, 0.0]], "the_16_nearest_atoms_from_the_guest_by_charge_Å": {"+1": [["Ge", -1.87, 0.52, 1.86], ["Ge", 1.86, 0.54, -1.87], ["Ge", 1.23, -2.27, 1.24], ["Ge", -1.25, -2.27, -1.23], ["Si", 2.87, 1.72, -0.03], ["Si", 0.02, 1.72, -2.88], ["Si", -2.88, 1.71, 0.03], ["Si", -0.05, 1.71, 2.88], ["Ge", 1.33, 3.0, 1.35], ["Ge", -1.35, 3.01, -1.34], ["Si", 2.73, -1.12, 2.74], ["Si", -2.75, -1.12, -2.74], ["Si", 2.88, -1.25, -2.88], ["Si", -2.9, -1.24, 2.9], ["Ge", 4.16, 0.28, 1.4], ["Ge", -1.41, 0.28, -4.17]], "0": [["Ge", -1.87, 0.44, 1.9], ["Ge", 1.84, 1.07, -1.82], ["Ge", -1.5, -2.2, -0.99], ["Ge", 1.01, -2.2, 1.51], ["Si", -0.31, 1.9, -2.58], ["Si", 2.58, 1.9, 0.33], ["Si", -3.09, 1.8, 0.34], ["Si", -0.32, 1.81, 3.12], ["Si", 2.49, -1.12, -2.47], ["Ge", -1.67, 3.17, -1.05], ["Ge", 1.06, 3.17, 1.69], ["Si", -3.02, -1.01, -2.45], ["Si", 2.47, -1.01, 3.03], ["Ge", -1.68, 0.4, -3.87], ["Ge", 3.89, 0.4, 1.7], ["Si", -0.32, -3.71, -2.43]], "-1": [["Ge", -1.85, 0.53, 1.94], ["Ge", -1.68, -2.13, -0.79], ["Ge", 0.86, -2.09, 1.73], ["Ge", 1.81, 1.44, -1.73], ["Si", -0.49, 2.04, -2.31], ["Si", 2.35, 2.02, 0.58], ["Si", 2.31, -0.9, -2.25], ["Si", -3.24, 1.94, 0.58], ["Si", -0.51, 1.95, 3.33], ["Ge", -1.87, 3.34, -0.82], ["Ge", 0.89, 3.34, 1.95], ["Si", -3.19, -0.88, -2.23], ["Si", 2.3, -0.87, 3.25], ["Ge", -1.84, 0.55, -3.63], ["Ge", 3.71, 0.55, 1.92], ["Si", -0.48, -3.59, -2.24]]}}}, "notes": {"on all the methods": ["Charges from +1 to −1 were calculated, in a supercell of 54 atoms whose images lie 11.8 Å apart. There, at one mean-value k-point, away from Γ, VASP relaxed 50 defect structures with PBEsol, and then, with r²SCAN, the best at each charge that the defect held. A relaxation stops, often at its first step in the second functional, once it is predicted to gain under 4 meV more in the first or 8 meV in the second (16 after its first step), and that gain is counted. One that runs out of steps may have up to 50 meV left. The size correction (after Kumagai and Oba) uses a static permittivity of 13.0. Of the structures in PBEsol, 36 began from random distortions, at charges of +1, 0 and −1. Where PBEsol left other forms near the best there, the lowest few were relaxed in r²SCAN too. Last, three in PBEsol began from the best structure of a nearby charge. That stage found no clearly lower state that is counted. Since the first supercell's size can decide between close structures, two more of them, at a charge of 0, were relaxed in r²SCAN in a larger one too. No clearly lower state came of that.", "This Y has no valence electron left to give once the defect's charge is −1, so at +1 the further holes are on the host's atoms.", "At a charge of +1 and 0 the larger supercell changed the energy by far more than is usual, so the two cells may have relaxed to different structures, and the energies and levels there are less sure.", "Only the nearest neighbours are listed, so longer bonds may be left out.", "Every value leaves out spin–orbit coupling, which in r²SCAN narrows the host's gap by 0.06 eV (7%).", "The host was relaxed with its symmetry kept. On a coarser k-mesh that both codes took, VASP's gap with the supercell's PAW files differs from our DFT code's in HSE06 by +0.009 eV (+0.9%), and in DD-RSH-CAM by +0.058 eV (+5.8%). The conduction-band bottom is set by our DFT code's gap, so depths below it from VASP's cells would change by as much against VASP's own.", "DD-RSH-CAM's share of exact exchange comes from the electronic permittivity in r²SCAN, and wasn't made self-consistent. Fitted to the screening in the random-phase approximation on r²SCAN's bands, its inverse range is 1.22 Å⁻¹.", "The search can still miss a lower structure. In 91 settled defects of a random sample, twelve further random starting structures at each charge that they held lowered the least energy at some Fermi level by over 0.1 eV in 11, in r²SCAN's first supercell. The median of those falls was 0.4 eV (17% of the gap), and the largest 1.9 eV. Counting unstable charges too, 27 of 424 states fell by over 0.1 eV. This record's values include no such further random structures.", "To scale any error here, 0.1 eV is 9.1% of this crystal's gap in HSE06. The tests and other runs of ours that the methods' notes cite mostly used earlier builds of the programs."], "on r²SCAN": ["Aligned by the mean electrostatic potential, HSE06's valence-band top lies 0.21 eV below r²SCAN's, and its conduction-band bottom 0.11 eV above r²SCAN's, whose gap is 0.78 eV with the supercell's settings. Unless it is said below, a deep level stays put while those edges move, so its depth changes by that edge's shift.", "With r²SCAN, VASP also relaxed the states that are stable or nearly so in a larger supercell, of 128 atoms whose images lie 15.7 Å apart, and corrected them likewise. That changed their energies by +0.94 eV at +1, +0.56 eV at 0 and +0.37 eV at −1. In that cell they and the perfect crystal were last relaxed with four k-points in place of one, which by itself changed their energies by up to 0.42 eV. The results include those changes, while the structures and the relaxation that follows a capture are the first cell's. Any other charge takes the change of the nearest one that was repeated. Counting from the valence-band top, the first cell alone gave (+1/−1) at 0.66 eV. A still larger cell might move (+1/0), (0/−1) and the formation energy by up to as much again, either way.", "At a charge of −1, it has 4 Ge at 2.73 to 2.89 Å and 2 Si at 3.12 to 3.16 Å, where Si had 4 Ge at 2.40 Å, and lies 1.1 Å off the site, and one Ge atom has moved 1.5 Å away from the defect's site, and two Ge have formed a bond of 2.85 Å. At a charge of 0, with one unpaired electron and 51% of the atoms' spin on two Ge and one Y, it has 4 Ge at 2.70 to 2.85 Å and 2 Si at 3.22 Å, where Si had 4 Ge at 2.40 Å, and lies 1.0 Å off the site, and one Ge atom has moved 1.2 Å away from the defect's site, and two Ge have formed a bond of 2.86 Å. At a charge of +1, it has 4 Ge at 2.69 to 2.87 Å, where Si had 4 Ge at 2.40 Å, and lies 1.1 Å off the site, and 2 Ge atoms have moved 0.7 Å away from the defect's site.", "These energies put the crystal 14 meV per atom above its competing phases of other formulas, which is within the functional's error, so it is taken as level with them, which narrows the chemical potentials' range or fixes them.", "At a charge of 0 the defect can capture an electron from the conduction-band bottom, which frees 0.65 eV. The atoms then move, by 4.8 amu^½ Å in mass-weighted distance, and give 0.24 eV to phonons, so the emission peaks at 0.41 eV. By the forces that set off that motion, the phonons' mean energy is 18 meV, and so the Huang–Rhys factor is 13. That makes the band 0.15 eV wide at half its height in the cold, and 0.27 eV at 300 K. The two states' parabolas cross 0.17 eV up, which is the classical barrier to capture without light. Any error in HSE06's gap passes into these energies. Stiff modes rule the phonons' mean energy, so the Huang–Rhys factor is a lower bound. In our tests of an earlier version of this method in GaN, emission peaks were 0.15 to 0.9 eV too low, or 4 to 26% of its gap.", "The supercell's shape and volume were held, and the strain around this Y reaches its images, so the formation energies may be too high or too low.", "The charge 0 is stable by only 0.07 eV, which is within this method's error, so it may not be stable at all. Where Y has a partly filled d shell, its levels are less sure, since r²SCAN misplaces such a shell.", "The chemical potentials rest on energies at 0 K in r²SCAN, by our DFT code, of the elements, the host and any competing phases, each relaxed within its symmetry and searched for lower magnetic states in small cells. Those phases were picked from lists of known and predicted crystals by earlier calculations and learned potentials' estimates, so one may have been missed. Unmeasured cells that seem to be only the host with a little of the guest weren't counted."], "on HSE06": ["Our DFT code then relaxed the perfect cell and three of the defect's structures in HSE06, on the same lattice. The perfect cell's atoms hardly moved. The valence-band top is the perfect cell's highest level, moved by HSE06's step from its k-point to the true top, and the gap of 1.1 eV is HSE06's by our DFT code.", "At each structure's end our DFT code searched for a lower electronic state, with the net spin free. The atoms were held in that search, so it can miss a state that is lower only once they have moved. For the states that count it found none more than 0.03 eV lower.", "With r²SCAN, VASP also relaxed the states that are stable or nearly so in a larger supercell, of 128 atoms whose images lie 15.7 Å apart, and corrected them likewise. That changed their energies by +0.94 eV at +1, +0.56 eV at 0 and +0.37 eV at −1. In that cell they and the perfect crystal were last relaxed with four k-points in place of one, which by itself changed their energies by up to 0.42 eV. HSE06 wasn't run in that cell, and its energies at those charges are given the same changes. A still larger cell might move a level by up to as much again, either way. Any other charge takes the change of the nearest one that was repeated.", "As the Fermi level rises through the gap, the defect's charge goes from +1 to 0, then −1. (+1/0) lies 0.25 eV above the valence-band top and 0.84 eV below the conduction-band bottom. (0/−1) lies 0.35 eV above the valence-band top and 0.75 eV below the conduction-band bottom.", "Counting from the valence-band top, the study from r²SCAN's energies, in the same gap, has (+1/0) at 0.30 eV; (0/−1) at 0.44 eV.", "At a charge of −1, it has 4 Ge at 2.75 to 2.87 Å and 3 Si at 3.12 to 3.33 Å, where Si had 4 Ge at 2.40 Å, and lies 1.1 Å off the site, and one Ge atom has moved 1.5 Å away from the defect's site, and two Ge have formed a bond of 2.87 Å. At a charge of 0, with one unpaired electron, it has 4 Ge at 2.70 to 2.86 Å and 2 Si at 3.22 Å, where Si had 4 Ge at 2.40 Å, and lies 1.0 Å off the site, and one Ge atom has moved 1.2 Å away from the defect's site. At a charge of +1, it has 4 Ge at 2.70 to 2.88 Å, where Si had 4 Ge at 2.40 Å, and lies 1.1 Å off the site, and 2 Ge atoms have moved 0.7 Å away from the defect's site.", "The defect's own relaxation in HSE06 gained 0.01 eV at +1, 0.01 eV at 0 and 0.01 eV at −1.", "At a charge of 0 the defect can capture an electron from the conduction-band bottom, which frees 0.75 eV. The atoms then move, by 4.9 amu^½ Å in mass-weighted distance, and give 0.30 eV to phonons, so the emission peaks at 0.45 eV. By the forces that set off that motion, the phonons' mean energy is 18 meV, and so the Huang–Rhys factor is 17. That makes the band 0.17 eV wide at half its height in the cold, and 0.30 eV at 300 K. The two states' parabolas cross 0.16 eV up, which is the classical barrier to capture without light. Any error in HSE06's gap passes into these energies. Stiff modes rule the phonons' mean energy, so the Huang–Rhys factor is a lower bound. This hybrid's light, as it's calculated here, wasn't checked against measurement.", "The charge 0 is stable by only 0.05 eV, which is within this method's error, so it may not be stable at all."], "on DD-RSH-CAM": ["Our DFT code then relaxed the perfect cell and three of the defect's structures in DD-RSH-CAM, on the same lattice. The perfect cell's atoms hardly moved. The valence-band top is the perfect cell's highest level, moved by DD-RSH-CAM's step from its k-point to the true top, and the gap of 1.0 eV is DD-RSH-CAM's by our DFT code. DD-RSH-CAM's share of exact exchange falls from 100% at short range to 8% at long range, which is the inverse of the crystal's electronic permittivity, and is half way between at 0.4 Å.", "At each structure's end our DFT code searched for a lower electronic state, with the net spin free. The atoms were held in that search, so it can miss a state that is lower only once they have moved. For the states that count it found none more than 0.03 eV lower.", "With r²SCAN, VASP also relaxed the states that are stable or nearly so in a larger supercell, of 128 atoms whose images lie 15.7 Å apart, and corrected them likewise. That changed their energies by +0.94 eV at +1, +0.56 eV at 0 and +0.37 eV at −1. In that cell they and the perfect crystal were last relaxed with four k-points in place of one, which by itself changed their energies by up to 0.42 eV. DD-RSH-CAM wasn't run in that cell, and its energies at those charges are given the same changes. A still larger cell might move a level by up to as much again, either way. Any other charge takes the change of the nearest one that was repeated.", "As the Fermi level rises through the gap, the defect's charge goes from +1 to 0, then −1. (+1/0) lies 0.23 eV above the valence-band top and 0.78 eV below the conduction-band bottom. (0/−1) lies 0.31 eV above the valence-band top and 0.69 eV below the conduction-band bottom.", "Counting from the valence-band top, the study from r²SCAN's energies, in HSE06's gap of 1.1 eV, has (+1/0) at 0.30 eV; (0/−1) at 0.44 eV. That puts (+1/0) 0.79 eV and (0/−1) 0.65 eV below HSE06's conduction-band bottom.", "At a charge of −1, it has 4 Ge at 2.75 to 2.86 Å and 3 Si at 3.09 to 3.32 Å, where Si had 4 Ge at 2.40 Å, and lies 1.1 Å off the site, and one Ge atom has moved 1.5 Å away from the defect's site, and two Ge have formed a bond of 2.85 Å. At a charge of 0, with one unpaired electron, it has 4 Ge at 2.71 to 2.87 Å and 2 Si at 3.19 Å, where Si had 4 Ge at 2.40 Å, and lies 1.1 Å off the site, and one Ge atom has moved 1.2 Å away from the defect's site, and two Ge have formed a bond of 2.87 Å. At a charge of +1, it has 4 Ge at 2.71 to 2.89 Å, where Si had 4 Ge at 2.40 Å, and lies 1.1 Å off the site, and 2 Ge atoms have moved 0.7 Å away from the defect's site.", "The defect's own relaxation in DD-RSH-CAM gained 0.02 eV at +1, 0.02 eV at 0 and 0.02 eV at −1.", "At a charge of 0 the defect can capture an electron from the conduction-band bottom, which frees 0.69 eV. The atoms then move, by 5.1 amu^½ Å in mass-weighted distance, and give 0.30 eV to phonons, so the emission peaks at 0.39 eV. By the forces that set off that motion, the phonons' mean energy is 17 meV, and so the Huang–Rhys factor is 18. That makes the band 0.17 eV wide at half its height in the cold, and 0.30 eV at 300 K. The two states' parabolas cross 0.13 eV up, which is the classical barrier to capture without light. Any error in DD-RSH-CAM's gap passes into these energies. Stiff modes rule the phonons' mean energy, so the Huang–Rhys factor is a lower bound. This hybrid's light, as it's calculated here, wasn't checked against measurement.", "The charge 0 is stable by only 0.04 eV, which is within this method's error, so it may not be stable at all."]}, "run_times": ["HSE06 single point, with a search for lower states, in our DFT code (54 atoms): 113 s on 8 vCPUs (AMD EPYC).", "HSE06 relaxation, with a search for lower states, in our DFT code (54 atoms): 66 s on 8 vCPUs (AMD EPYC).", "HSE06 band edges of the host in our DFT code (2 atoms): 5 s on 16 vCPUs (AMD EPYC).", "HSE06 relaxation, with a search for lower states, in our DFT code, 3 runs (54 atoms): 11 to 21 s each on one H200.", "DD-RSH-CAM single point, with a search for lower states, in our DFT code (54 atoms): 104 s on 8 vCPUs (AMD EPYC).", "DD-RSH-CAM relaxation, with a search for lower states, in our DFT code (54 atoms): 64 s on 8 vCPUs (AMD EPYC).", "DD-RSH-CAM band edges of the host in our DFT code (2 atoms): 7 s on 16 vCPUs (AMD EPYC).", "DD-RSH-CAM relaxation, with a search for lower states, in our DFT code, 3 runs (54 atoms): 25 to 36 s each on one H200.", "HSE06 single point, with a search for lower states, in our DFT code (54 atoms): 8 s on one H200.", "DD-RSH-CAM single point, with a search for lower states, in our DFT code (54 atoms): 17 s on one H200.", "HSE06 single point of a reference in our DFT code, 2 runs (2 atoms): 7 to 20 s each on 8 vCPUs (AMD EPYC).", "r²SCAN single point, with a search for lower states, in our DFT code, 4 runs (54 atoms): 35 to 85 s each on 8 vCPUs (AMD EPYC).", "r²SCAN single point of a reference in our DFT code, 2 runs (2 atoms): 2 to 18 s each on 8 vCPUs (AMD EPYC, Intel Xeon).", "G₀W₀ of the host in our DFT code (2 atoms): 7 s on 16 vCPUs (AMD EPYC).", "G₀W₀ of a doped supercell in our DFT code, 2 runs (54 atoms): 54 to 63 s each on 16 vCPUs (Intel Xeon)."]}